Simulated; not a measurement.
{"formula": "Sn3Te4", "space_group": "R-3m", "property": "surface energy and work function", "of": {"face": "(0 1 -1 2)", "termination": "half a plane of Te, with Sn at 0.93 Å, half a plane of Te at 1.79 Å and Sn at 2.69 Å beneath it as cut"}, "method": {"name": "r²SCAN+rVV10 on a slab", "program": "dft", "known_error": "In our r²SCAN tests, work functions were 0.2 eV too low on average and up to 0.7 (37 faces of 16 crystals), and five elements' mean surface energies within 21% of measurement; compounds' are untested."}, "notes": ["The surface stress is rough: in our test on one face of a metal, it went from 0.8 to 1.9 N/m with the mesh and the thickness.", "Layers, chains or molecules can stay where the learned potential left them, with forces under the limit, so the outer atoms' moves are unsure.", "The cut isn't flat, but goes round some atoms.", "The cut breaks 9.8 Sn–Te (2.96 to 3.21 Å) bonds per nm², for the two new faces together.", "The slab is bare and stoichiometric. A learned potential (PET-OMat) chose its cut and starting positions, from which r²SCAN+rVV10 relaxed it, with its middle held. A reconstruction may have been missed, and no other thickness was tried.", "The values leave out spin–orbit coupling."], "values": {"surface_energy_J_per_m2": 0.46, "work_function_eV": 5.12, "tensile_surface_stress_averaged_over_directions_N_per_m": 0.3, "outer_atoms_move_out_from_slab_middle_A": {"Te": 0.29}}, "structure": {"cell": {"a": 4.266, "c": 42.544}, "sites": [["Sn", "3a", 0, 0, 0], ["Sn", "6c", 0, 0, 0.2417], ["Te", "6c", 0, 0, 0.1301], ["Te", "6c", 0, 0, 0.3764]], "relaxed_in": "r²SCAN+rVV10", "starting_structure": "a calculated one from the Alexandria database", "slab": {"atoms": 28, "thickness_A": 14.6, "surface_cell": {"a": 4.27, "b": 14.39, "gamma": 90.0}}}, "ground_state": {"method": "r²SCAN+rVV10", "program": "dft", "energy_above_hull_meV_per_atom": 0, "magnetic_order": "none"}, "notes_on_the_results": {"notes": ["Another cut of this face gives 0.44 J/m², as the mean of its two sides."]}, "run_times": {"this_property": ["The learned potential PET-OMat, first guess at the structure, which DFT may not use (7 atoms): 13 s on 4 vCPUs (AMD EPYC).", "The learned potential PET-OMat, screening and relaxations of candidate slabs, 3 runs (at most 112 atoms): from 70 s (1 face) to 3.1 min (14 faces) on 16 vCPUs (AMD EPYC), summing to 5.9 min.", "r²SCAN+rVV10 relaxation in a fixed cell (7 atoms, 81 k-points, cell with vacuum, 5 steps): 22 s on 4 vCPUs (Intel Xeon Platinum 8375C).", "r²SCAN+rVV10 single point, 2 runs (7 atoms): 15 s (169 k-points, cell with vacuum) and 47 s (845 k-points) on 4 vCPUs (AMD EPYC).", "r²SCAN+rVV10 relaxation in a fixed cell, 4 runs (28 atoms, 27 k-points, cell with vacuum): from 55 s (6 steps) to 2.3 min (12 steps) on 16 vCPUs (AMD EPYC), summing to 6.4 min.", "r²SCAN+rVV10 single point, 6 runs: from 21 s (7 atoms, 936 k-points) to 68 s (28 atoms, 52 k-points, cell with vacuum) on 16 vCPUs (AMD EPYC), summing to 4.3 min.", "Together these used 4.5 vCPU-hours.", "These runs were for 5 cuts of its faces together."]}}